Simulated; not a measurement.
{"title": "The residual resistivity of Rh (fcc) with Pt on sites of Rh, 25.0 for each 100 of all its sites", "composition, at.%": {"Rh": 75.0, "Pt": 25.0}, "the perfect crystal": "Rh (fcc), Fm-3m (225)", "series": ["The residual resistivity of Rh (fcc) with Pt on sites of Rh", "The residual resistivity of Rh (fcc) with defects, about 25 for each 100 of all the crystal's sites", "The residual resistivity of metals with Pt on sites of the host, about 25 for each 100 of all the crystal's sites"], "method": "The Kubo–Greenwood formula, summed by our own script on the levels and velocities of plane-wave PAW DFT in VASP 6.6.1, in r²SCAN, PBEsol and LDA, all on structures that PBEsol relaxed at 400 eV on 2×2×2 k-points. Each method has one self-consistent run on each cell, on 8 other inequivalent k-points, at 400 eV, with a Gaussian smearing of 0.1 eV and the PBE PAW datasets Rh and Pt. The runs have no spin, and no moments were tried. A periodic cell conducts perfectly by itself, so each one's conductivity, as a mean over directions, was summed with an added scattering rate η of 0.1 to 0.5 eV (a Lorentzian's half width), and fitted to 1/(ρ + aη) + cη. The result is the cells' mean ρ, and the extrapolation is our own. The atoms are at rest, so it leaves out phonons, as well as grain boundaries, surfaces, spin–orbit coupling and localisation beyond the cell.", "structures found by": "Three supercells of different shapes each had 208 Rh sites. In each, 52 random Rh atoms were replaced by Pt. Each cell was shaken and relaxed on the learned potential PET-MAD, and PBEsol then relaxed its atoms and its cell. The disorder is frozen in, and wasn't annealed. We didn't calculate whether the crystal would hold so much, or would hold it in this form, so a real film may instead have other defects, clusters or a second phase.", "our tests": "We compared about 680 of our results with about 3 defects for each 100 sites, in PBEsol, with the dilute limit by another method and program, which they needn't match exactly. In hosts with ample carriers, about 530 defects with no spin gave a median of 0.99 times that limit, with four fifths between 0.78 and 1.22 times, and all between 0.3 and 2.5. Another 70 weak scatterers, whose limit is under 5 µΩ·cm, gave 0.8 to 2.3 times, and 34 that were run with spin 0.2 to 1.9. In semimetals and other hosts with few carriers, 46 gave 0.1 to 3.3 times. That leaves out the cases that we call unresolved and ten whose guests lay in another place, and no larger amount was compared. The functionals share these errors, so their spread is no bound on them.", "lab check": "This method narrowly passed its lab check on crystals. r²SCAN (or PBEsol, for three with moments) was off by a factor of 1.32 on average, where our limit for passing is 1.35, against the measured residual resistivities of 21 crystals with 2 to 26% of vacancies or solutes. It gave 0.6 to 1.3 times the measured value, but 3.5 times for one nitride whose perfect crystal is unstable. It put in the right order all ten pairs that differ only in amount, and whose measured values differ by over 20%. None had interstitials or exchanged atoms, and none was of NiAl, TiN, Ru, Mo, Rh or Ir.", "doubts": ["Spin–orbit coupling, which these values lack, raised the resistivity of a lone defect of their sort by 44% in our other runs."], "results": {"r²SCAN": {"the residual resistivity, in µΩ·cm": 4.0, "the same from each cell alone, µΩ·cm": [4.0, 4.0, 4.1], "the same from η of 0.2 to 0.6 eV, µΩ·cm": 4.5, "the same for the perfect crystal, which should give zero, µΩ·cm": 0.3, "states at the Fermi level, per eV and atom": 1.4, "the perfect crystal's states there": 1.1}, "PBEsol": {"the residual resistivity, in µΩ·cm": 3.9, "the same from each cell alone, µΩ·cm": [3.9, 3.8, 3.9], "the same from η of 0.2 to 0.6 eV, µΩ·cm": 4.5, "the same for the perfect crystal, which should give zero, µΩ·cm": 0.3, "states at the Fermi level, per eV and atom": 1.4, "the perfect crystal's states there": 1.2}, "LDA": {"the residual resistivity, in µΩ·cm": 3.8, "the same from each cell alone, µΩ·cm": [3.9, 3.8, 3.9], "the same from η of 0.2 to 0.6 eV, µΩ·cm": 4.4, "the same for the perfect crystal, which should give zero, µΩ·cm": 0.3, "states at the Fermi level, per eV and atom": 1.4, "the perfect crystal's states there": 1.2}}, "the methods' range, as % of their mean": 5, "the resistivity over the number of defects for each 100 of all the sites, µΩ·cm": {"r²SCAN": 0.16, "PBEsol": 0.16, "LDA": 0.15}, "each element's rough share of the states at the Fermi level within the atoms' spheres, in r²SCAN, %": {"Rh": 80, "Pt": 20}, "the relaxed cells, in PBEsol": {"density, g/cm³": 15.1, "the perfect crystal's density, g/cm³": 12.7, "swelling over the perfect crystal with as many sites, % by volume (unsure by 0.5 points or more)": 3.0, "the largest principal strain of any cell against the perfect crystal, at equal volumes, % (unsure by up to 2 points)": 0.1, "rms move of the atoms from their sites, Å": 0.03, "shortest and typical distance from an atom of the first element to the nearest of the second, Å": {"Pt–Pt": [2.68, 2.71], "Pt–Rh": [2.65, 2.68], "Rh–Rh": [2.62, 2.66]}}, "the first cell": {"vectors, Å": [[3.813, -9.526, 9.527], [3.808, -7.636, -11.446], [13.333, 5.718, 0.007]], "atoms, Å": [["Rh", 17.14, -3.81, -9.52], ["Rh", 17.14, -5.69, -7.63], ["Rh", 15.24, -11.47, -3.82], ["Rh", 17.14, -9.58, -3.83], ["Rh", 15.24, -13.35, -1.91], ["Rh", 17.15, -11.47, -1.92], ["Rh", 19.07, -9.57, -1.91], ["Rh", 11.42, -5.68, -9.54], ["Rh", 13.34, -3.81, -9.54], ["Rh", 15.25, -1.93, -9.53], ["Rh", 9.5, -9.56, -7.65], ["Rh", 13.36, -5.69, -7.64], ["Rh", 15.24, -3.81, -7.64], ["Rh", 9.52, -11.47, -5.75], ["Rh", 13.37, -7.64, -5.74], ["Rh", 15.24, -5.7, -5.75], ["Rh", 17.14, -3.82, -5.74], ["Rh", 9.52, -13.35, -3.84], ["Rh", 11.46, -11.47, -3.84], ["Rh", 13.34, -9.55, -3.82], ["Rh", 15.23, -7.64, -3.84], ["Rh", 17.13, -5.71, -3.84], ["Rh", 9.51, -15.27, -1.92], ["Rh", 13.34, -11.45, -1.91], ["Rh", 15.23, -11.47, 0.0], ["Rh", 19.06, -7.66, 0.0], ["Rh", 5.69, -7.65, -9.54], ["Rh", 9.55, -3.81, -9.53], ["Rh", 5.71, -9.54, -7.64], ["Rh", 7.61, -7.66, -7.65], ["Rh", 9.53, -5.71, -7.65], ["Rh", 11.43, -3.8, -7.65], ["Rh", 13.34, -1.93, -7.62], ["Rh", 15.24, -0.03, -7.61], ["Rh", 5.73, -11.42, -5.75], ["Rh", 7.6, -9.56, -5.77], ["Rh", 9.52, -7.65, -5.76], ["Rh", 13.36, -3.79, -5.76], ["Rh", 15.24, -1.91, -5.73], ["Rh", 7.61, -11.46, -3.86], ["Rh", 11.43, -7.65, -3.82], ["Rh", 15.24, -3.81, -3.86], ["Rh", 7.62, -13.39, -1.92], ["Rh", 11.47, -9.53, -1.92], ["Rh", 13.34, -7.67, -1.92], ["Rh", 15.24, -5.74, -1.93], ["Rh", 7.62, -15.27, -0.01], ["Rh", 9.51, -13.39, 0.0], ["Rh", 11.47, -11.45, 0.01], ["Rh", 13.33, -9.55, 0.0], ["Rh", 15.24, -7.66, 0.01], ["Rh", 17.15, -5.75, 0.0], ["Rh", 13.35, -11.43, 1.88], ["Rh", 15.23, -9.54, 1.92], ["Rh", 17.15, -7.67, 1.91], ["Rh", 3.8, -7.64, -7.64], ["Rh", 5.68, -5.74, -7.64], ["Rh", 7.64, -3.82, -7.64], ["Rh", 5.68, -7.65, -5.77], ["Rh", 9.53, -3.79, -5.74], ["Rh", 11.43, -1.9, -5.74], ["Rh", 13.33, -0.02, -5.72], ["Rh", 5.7, -9.56, -3.88], ["Rh", 9.53, -5.72, -3.83], ["Rh", 13.35, -1.89, -3.86], ["Rh", 15.22, 0.0, -3.84], ["Rh", 5.71, -11.46, -1.92], ["Rh", 9.55, -7.64, -1.91], ["Rh", 13.36, -3.8, -1.93], ["Rh", 11.43, -7.66, 0.01], ["Rh", 7.61, -13.4, 1.9], ["Rh", 11.46, -9.52, 1.91], ["Rh", 13.34, -7.68, 1.92], ["Rh", 17.15, -3.8, 1.9], ["Rh", 13.35, -9.51, 3.81], ["Rh", 15.23, -7.66, 3.84], ["Rh", 3.78, -5.74, -5.77], ["Rh", 5.7, -3.82, -5.74], ["Rh", 3.79, -7.63, -3.88], ["Rh", 7.64, -3.78, -3.82], ["Rh", 9.51, -1.89, -3.83], ["Rh", 11.44, 0.0, -3.85], ["Rh", 13.34, 1.89, -3.8], ["Rh", 9.5, -3.79, -1.91], ["Rh", 13.33, 0.02, -1.92], ["Rh", 5.69, -9.54, 0.02], ["Rh", 9.52, -5.72, 0.02], ["Rh", 13.33, -1.89, 0.0], ["Rh", 7.61, -9.52, 1.94], ["Rh", 9.54, -7.64, 1.94], ["Rh", 15.26, -1.9, 1.92], ["Rh", 7.62, -11.42, 3.82], ["Rh", 9.53, -9.52, 3.83], ["Rh", 11.43, -7.64, 3.84], ["Rh", 13.33, -5.74, 3.86], ["Rh", 15.23, -3.82, 3.84], ["Rh", 13.32, -7.6, 5.7], ["Rh", 15.22, -5.72, 5.73], ["Rh", 15.23, 1.87, -5.72], ["Rh", 5.71, -1.88, -3.81], ["Rh", 7.61, 0.02, -3.81], ["Rh", 3.79, -5.72, -1.92], ["Rh", 7.63, -1.9, -1.93], ["Rh", 13.34, 3.81, -1.87], ["Rh", 3.83, -7.61, 0.03], ["Rh", 5.7, -5.71, 0.04], ["Rh", 7.64, -3.8, 0.04], ["Rh", 9.51, -1.91, 0.02], ["Rh", 11.44, 0.02, 0.01], ["Rh", 13.33, 1.95, 0.01], ["Rh", 5.7, -7.62, 1.91], ["Rh", 7.63, -5.69, 1.92], ["Rh", 9.51, -3.8, 1.93], ["Rh", 11.41, -1.9, 1.92], ["Rh", 5.73, -9.53, 3.81], ["Rh", 9.53, -5.71, 3.84], ["Rh", 11.4, -3.82, 3.85], ["Rh", 15.26, 0.04, 3.82], ["Rh", 5.72, -11.43, 5.73], ["Rh", 7.63, -9.54, 5.74], ["Rh", 9.54, -7.62, 5.74], ["Rh", 11.43, -5.72, 5.73], ["Rh", 13.33, -3.83, 5.75], ["Rh", 15.24, -1.92, 5.75], ["Rh", 11.42, -7.59, 7.61], ["Rh", 13.33, -5.7, 7.63], ["Rh", 15.22, -3.81, 7.65], ["Rh", 1.88, -3.79, -1.92], ["Rh", 3.78, -1.86, -1.91], ["Rh", 5.71, 0.02, -1.92], ["Rh", 9.52, 1.95, 0.01], ["Rh", 11.42, 3.83, 0.02], ["Rh", 3.82, -5.7, 1.93], ["Rh", 5.73, -3.82, 1.93], ["Rh", 7.63, -1.93, 1.93], ["Rh", 11.43, 1.95, 1.91], ["Rh", 5.72, -5.68, 3.81], ["Rh", 7.62, -3.83, 3.8], ["Rh", 9.55, -1.93, 3.82], ["Rh", 11.41, 0.02, 3.82], ["Rh", 7.64, -5.7, 5.73], ["Rh", 9.54, -3.83, 5.72], ["Rh", 11.4, -1.93, 5.74], ["Rh", 5.72, -9.54, 7.66], ["Rh", 7.64, -7.63, 7.62], ["Rh", 9.55, -5.71, 7.61], ["Rh", 1.89, -1.88, 0.01], ["Rh", 3.8, 0.0, -0.01], ["Rh", 5.72, 1.91, -0.01], ["Rh", 1.9, -3.77, 1.93], ["Rh", 3.79, -1.89, 1.94], ["Rh", 5.7, 0.0, 1.92], ["Rh", 3.81, -3.8, 3.81], ["Rh", 3.81, -5.69, 5.72], ["Rh", 3.81, -7.63, 7.66], ["Rh", 17.14, -1.92, -11.43], ["Pt", 17.13, -7.62, -5.73], ["Pt", 19.07, -7.64, -3.82], ["Pt", 11.43, -7.63, -7.65], ["Pt", 11.45, -9.56, -5.73], ["Pt", 11.45, -13.36, -1.93], ["Pt", 15.22, -9.57, -1.92], ["Pt", 17.14, -7.63, -1.92], ["Pt", 17.15, -9.57, 0.02], ["Pt", 7.62, -5.74, -9.53], ["Pt", 11.42, -5.72, -5.75], ["Pt", 9.54, -9.55, -3.84], ["Pt", 13.36, -5.73, -3.83], ["Pt", 9.54, -11.48, -1.92], ["Pt", 17.15, -3.84, -1.93], ["Pt", 7.63, -5.71, -5.76], ["Pt", 7.62, -7.64, -3.86], ["Pt", 11.43, -3.79, -3.84], ["Pt", 7.59, -9.55, -1.93], ["Pt", 11.41, -5.75, -1.92], ["Pt", 15.23, -1.89, -1.94], ["Pt", 7.6, -11.48, 0.0], ["Pt", 9.56, -9.53, 0.01], ["Pt", 13.34, -5.77, -0.01], ["Pt", 15.25, -3.81, 0.0], ["Pt", 9.53, -11.46, 1.92], ["Pt", 15.24, -5.76, 1.93], ["Pt", 17.14, -5.74, 3.84], ["Pt", 7.63, -1.9, -5.71], ["Pt", 5.68, -5.71, -3.86], ["Pt", 5.68, -7.62, -1.91], ["Pt", 7.65, -5.7, -1.9], ["Pt", 11.44, -1.89, -1.92], ["Pt", 7.62, -7.61, 0.04], ["Pt", 11.41, -3.8, 0.0], ["Pt", 15.24, 0.02, 0.01], ["Pt", 5.71, -11.45, 1.91], ["Pt", 11.41, -5.75, 1.94], ["Pt", 13.33, -3.8, 1.94], ["Pt", 17.13, -3.82, 5.76], ["Pt", 3.78, -3.8, -3.83], ["Pt", 5.72, -3.79, -1.91], ["Pt", 9.51, 0.02, -1.92], ["Pt", 11.44, 1.93, -1.9], ["Pt", 13.32, 0.03, 1.92], ["Pt", 7.63, -7.62, 3.81], ["Pt", 13.33, -1.91, 3.84], ["Pt", 3.8, -3.79, 0.02], ["Pt", 5.71, -1.89, 0.02], ["Pt", 7.61, 0.03, 0.01], ["Pt", 9.55, 0.02, 1.91], ["Pt", 3.8, -7.61, 3.8], ["Pt", 5.73, -7.61, 5.75]]}, "run_times": ["relaxations with the learned potential PET-MAD, and not DFT, 4 runs (208 atoms): 32 to 39 s each on 4 vCPUs (AMD EPYC).", "PBEsol relaxation, in VASP, 4 runs (208 atoms): 1,520 to 3,302 s each on 32 vCPUs (AMD EPYC, Intel Xeon).", "r²SCAN single point with optical matrix elements, in VASP, 6 runs (208 atoms): 2,583 to 8,648 s each on 32 vCPUs (AMD EPYC).", "PBEsol single point with optical matrix elements, in VASP, 6 runs (208 atoms): 1,540 to 4,356 s each on 32 vCPUs (AMD EPYC, Intel Xeon).", "LDA single point with optical matrix elements, in VASP, 6 runs (208 atoms): 1,987 to 6,926 s each on 32 vCPUs (AMD EPYC)."]}